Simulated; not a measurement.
{"formula": "ThOs4As12", "space_group": "Im-3", "property": "Seebeck coefficient against doping and temperature", "of": {"carriers": "electrons"}, "method": {"name": "Boltzmann equation at a constant relaxation time, on r²SCAN's bands with spin–orbit coupling", "program": "The DFT code and BoltzTraP2 26.3.1", "known_error": "In our tests on 18 doped crystals with gaps under 1 eV in r²SCAN, it missed 76 measured coefficients by 24 μV/K in the median, and nine in ten by under 100."}, "notes": ["BoltzTraP2 interpolated the bands from 129 k-points that symmetry leaves distinct, and misses further points near the edges by about 2 meV.", "The undoped values hang on the gap, and the coefficient above all on the assumption that electrons and holes have the same relaxation time. At 300 K they hold only for a perfect crystal, since a real one's defects can outnumber so few carriers. At 300 K the coefficient can be tens of μV/K off, since the sums count no state over 18 kT from the Fermi level.", "Each mass is that of one parabolic band with as many electrons and the same conductivity or Seebeck coefficient. Those are of the electrons alone, and count the undoped crystal's own among them.", "While one sign of carrier conducts, the coefficient depends on how the relaxation time changes with energy, and not on its length. The second set of values has scattering in proportion to the density of states, which in doped crystals missed measurements by more, nearly always falling short, and sometimes had the wrong sign.", "Doping only moves the Fermi level in the static crystal's bands, which is crude at 10²¹ per cm³. Phonon drag and polarons are left out, and whether the crystal can be so doped or so heated isn't calculated."], "caution": "Some of these results are doubtful; see the notes after them.", "structure": {"cell": {"a": 8.56}, "sites": [["Th", "2a", 0, 0, 0], ["Os", "8c", 0.25, 0.25, 0.25], ["As", "24g", 0, 0.1487, 0.347]], "relaxed_in": "r²SCAN", "starting_structure": "a calculated one from the Materials Project"}, "values": {"net_doping_per_cm3": [1e+18, 1e+19, 1e+20, 1e+21], "seebeck_coefficient_microvolt_per_K": {"300 K": [-668, -470, -274, -97], "600 K": [-45, -523, -351, -162], "900 K": [185, 1, -373, -206]}, "seebeck_coefficient_with_scattering_by_density_of_states_microvolt_per_K": {"300 K": [-612, -414, -220, -55], "600 K": [464, 5, -303, -135], "900 K": [287, 322, 34, -182]}, "conductivity_over_relaxation_time_1e18_per_ohm_m_s": {"300 K": [0.024, 0.24, 2.4, 18], "600 K": [0.047, 0.17, 1.6, 14], "900 K": [0.55, 0.44, 1.4, 12]}, "undoped_seebeck_coefficient_microvolt_per_K": {"300 K": 414, "600 K": 267, "900 K": 200}, "undoped_seebeck_coefficient_with_scattering_by_density_of_states_microvolt_per_K": {"300 K": 862, "600 K": 424, "900 K": 282}, "undoped_conductivity_over_relaxation_time_1e18_per_ohm_m_s": {"300 K": 0.00013, "600 K": 0.061, "900 K": 0.58}, "undoped_carriers_of_each_sign_per_cm3": {"300 K": 1300000000000000.0, "600 K": 6.6e+17, "900 K": 7.1e+18}, "fermi_level_above_the_conduction_band_bottom_eV": {"300 K": [-0.14, -0.08, -0.02, 0.07], "600 K": [-0.33, -0.22, -0.1, 0.03], "900 K": [-0.41, -0.36, -0.2, -0.01]}, "conductivity_mass_in_electron_masses": {"300 K": [1.2, 1.2, 1.2, 1.5], "600 K": [1.7, 1.7, 1.7, 2.0], "900 K": [2.1, 2.1, 2.1, 2.3]}, "seebeck_mass_in_electron_masses": {"300 K": [3.9, 3.9, 3.8, 3.5], "600 K": [3.6, 3.6, 3.6, 3.4], "900 K": [3.4, 3.4, 3.4, 3.4]}, "highest_power_factor_over_relaxation_time_1e10_W_per_m_K2_s": {"300 K": 23, "600 K": 38, "900 K": 52}, "doping_at_that_power_factor_per_cm3": {"300 K": 4e+20, "600 K": 8e+20, "900 K": 1e+21}, "seebeck_coefficient_at_that_power_factor_microvolt_per_K": {"300 K": -172, "600 K": -180, "900 K": -206}, "gap_of_these_bands_eV": 0.53}, "ground_state": {"method": "r²SCAN", "program": "dft", "energy_above_hull_meV_per_atom": 0, "magnetic_order": "none"}, "notes_on_the_results": {"notes": ["The undoped crystal's own electrons and holes change the coefficient by 10 μV/K or more up to 10¹⁹ per cm³ at 600 K and up to 10²⁰ at 900 K, and the second set's often at heavier doping and lower temperature too. Those values, of which some even have their sign reversed, hang on the gap, and on giving electrons and holes the same relaxation time. r²SCAN usually makes a gap too narrow. HSE06 gives these bands a gap of 0.65 eV.", "The bands have a gap of 0.53 eV, against a gap of 0.58 eV without spin–orbit coupling. r²SCAN puts empty f bands too low and filled ones too high, so these results would be unreliable if the narrow f bands of Th lay near a band edge, which this calculation doesn't tell.", "Within 0.3 eV of their bottom, the conduction bands have minima at N (6 valleys), at Γ (one valley, 0.08 eV higher), at P (2 valleys, 0.19 eV higher) and at N (6 valleys, 0.20 eV higher). Valleys with a barrier of under 15 meV between them count as one.", "The highest power factor is sought among the dopings of 10¹⁷ to 10²¹ per cm³ that give the coefficient the carriers' own sign, and leave the Fermi level within 0.5 eV of the gap. At 900 K it is still rising at one of those limits.", "The remaining notes are on the crystal's structure and ground state.", "At its size, the gap in r²SCAN is typically 20 to 40% too narrow, by our tests, and can be under half the real one."]}, "run_times": {"this_property": ["r²SCAN+SOC single point with band energies, 3 runs (17 atoms, 4×4×4 k-mesh): from 21 s (bands at 11 k-points) to 91 s (bands at 77 k-points) on 16 vCPUs (Intel Xeon), summing to 3.1 min.", "BoltzTraP2, band interpolation and Boltzmann transport (17 atoms, 14 bands, 129 irreducible k-points): 4 s on 4 vCPUs (AMD EPYC).", "BoltzTraP2, band interpolation and search for valleys (17 atoms, 14 bands, 129 irreducible k-points): 2 s on 4 vCPUs (AMD EPYC).", "Together these used 50 vCPU-minutes."]}}